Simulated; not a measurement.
{"series": "Responses to fields and strains: HfO2 with n uncompensated anion vacancies, in a cell of 32 formula units, stress-free", "what_changes": "the number n", "about": "These values are gathered from the members' own records, and the series may have further members that aren't given here. A pair of members is compared in the methods that have both. The methods disagree on it if two put it in opposite orders, each by more than any stated margin, and it's otherwise too close to tell if one is within that margin. Signs are counted likewise. A percentage is null where the mean size is within the margin. Agreement between methods doesn't show that they're right.", "quantities": [{"quantity": "the polar phase's mean static permittivity", "methods_and_checks": ["DFT, for one domain at 0 K, from structures that the learned potential PET-MAD proposed. Each functional has its own relaxations. Against measurements, the static permittivity of stress-free cells in r²SCAN+rVV10 had errors of −31 to +145% (8 values) in HfO2 and its alloys and −11 to +27% (6 values) in ZrO2 and its alloys."], "members": [{"member": "n = 0 (Hf32O64)", "r²SCAN+rVV10": 20.9, "r²SCAN": 21.6, "PBEsol": 22.3, "LDA": 21.1, "HSE06": 20.8}, {"member": "n = 1 (Hf32O63)", "r²SCAN+rVV10": 21.0, "r²SCAN": 21.7, "PBEsol": 22.3, "LDA": 21.2, "HSE06": 20.8}, {"member": "n = 2 (Hf32O62)", "r²SCAN+rVV10": 21.2, "r²SCAN": 21.8, "PBEsol": 22.5, "LDA": 21.4, "HSE06": 20.9}, {"member": "n = 3 (Hf32O61)", "r²SCAN+rVV10": 21.4, "r²SCAN": 22.0, "PBEsol": 22.8, "LDA": 21.7, "HSE06": 21.1}, {"member": "n = 4 (Hf32O60)", "r²SCAN+rVV10": 21.8, "r²SCAN": 22.4, "PBEsol": 23.2, "LDA": 22.1, "HSE06": 21.4}], "agreement": {"margin": 0.2, "all methods": {"on_each_member's_sign": {"agree": 5, "disagree": 0}, "on_each_pair's_order": {"agree": 6, "disagree": 0, "too_close_to_tell": 4}}, "r²SCAN against r²SCAN+rVV10": {"on_each_member's_sign": {"agree": 5, "disagree": 0}, "on_each_pair's_order": {"agree": 6, "disagree": 0, "too_close_to_tell": 4}, "mean_difference": 0.64, "mean_absolute_difference_as_percent_of_the_mean_size": 3.0, "mean_absolute_difference_in_changes_between_members_as_percent_of_their_mean_size": 13.6}, "PBEsol against r²SCAN+rVV10": {"on_each_member's_sign": {"agree": 5, "disagree": 0}, "on_each_pair's_order": {"agree": 6, "disagree": 0, "too_close_to_tell": 4}, "mean_difference": 1.36, "mean_absolute_difference_as_percent_of_the_mean_size": 6.4, "mean_absolute_difference_in_changes_between_members_as_percent_of_their_mean_size": 13.6}, "LDA against r²SCAN+rVV10": {"on_each_member's_sign": {"agree": 5, "disagree": 0}, "on_each_pair's_order": {"agree": 7, "disagree": 0, "too_close_to_tell": 3}, "mean_difference": 0.24, "mean_absolute_difference_as_percent_of_the_mean_size": 1.1, "mean_absolute_difference_in_changes_between_members_as_percent_of_their_mean_size": 13.6}, "HSE06 against r²SCAN+rVV10": {"on_each_member's_sign": {"agree": 5, "disagree": 0}, "on_each_pair's_order": {"agree": 6, "disagree": 0, "too_close_to_tell": 4}, "mean_difference": -0.26, "mean_absolute_difference_as_percent_of_the_mean_size": 1.2, "mean_absolute_difference_in_changes_between_members_as_percent_of_their_mean_size": 31.8}}}, {"quantity": "the polar phase's e33, in C/m²", "methods_and_checks": ["DFT, for one domain at 0 K, from structures that the learned potential PET-MAD proposed. Each functional has its own relaxations. Signs are for an axis along the polarisation, as counted from the fluorite structure. This quantity wasn't checked against measurements in HfO2 or ZrO2."], "members": [{"member": "n = 0 (Hf32O64)", "r²SCAN+rVV10": -1.4, "r²SCAN": -1.27, "PBEsol": -1.34, "LDA": -1.47, "HSE06": -1.3}, {"member": "n = 1 (Hf32O63)", "r²SCAN+rVV10": -1.52, "r²SCAN": -1.38, "PBEsol": -1.45, "LDA": -1.6, "HSE06": -1.39}, {"member": "n = 2 (Hf32O62)", "r²SCAN+rVV10": -1.65, "r²SCAN": -1.49, "PBEsol": -1.59, "LDA": -1.76, "HSE06": -1.47}, {"member": "n = 3 (Hf32O61)", "r²SCAN+rVV10": -1.8, "r²SCAN": -1.6, "PBEsol": -1.74, "LDA": -1.95, "HSE06": -1.57}, {"member": "n = 4 (Hf32O60)", "r²SCAN+rVV10": -2.0, "r²SCAN": -1.77, "PBEsol": -1.97, "LDA": -2.23, "HSE06": -1.7}], "agreement": {"margin": 0.015, "all methods": {"on_each_member's_sign": {"agree": 5, "disagree": 0}, "on_each_pair's_order": {"agree": 10, "disagree": 0}}, "r²SCAN against r²SCAN+rVV10": {"on_each_member's_sign": {"agree": 5, "disagree": 0}, "on_each_pair's_order": {"agree": 10, "disagree": 0}, "mean_difference": 0.172, "mean_absolute_difference_as_percent_of_the_mean_size": 10.3, "mean_absolute_difference_in_changes_between_members_as_percent_of_their_mean_size": 17.6}, "PBEsol against r²SCAN+rVV10": {"on_each_member's_sign": {"agree": 5, "disagree": 0}, "on_each_pair's_order": {"agree": 10, "disagree": 0}, "mean_difference": 0.056, "mean_absolute_difference_as_percent_of_the_mean_size": 3.3, "mean_absolute_difference_in_changes_between_members_as_percent_of_their_mean_size": 5.4}, "LDA against r²SCAN+rVV10": {"on_each_member's_sign": {"agree": 5, "disagree": 0}, "on_each_pair's_order": {"agree": 10, "disagree": 0}, "mean_difference": -0.128, "mean_absolute_difference_as_percent_of_the_mean_size": 7.6, "mean_absolute_difference_in_changes_between_members_as_percent_of_their_mean_size": 26.4}, "HSE06 against r²SCAN+rVV10": {"on_each_member's_sign": {"agree": 5, "disagree": 0}, "on_each_pair's_order": {"agree": 10, "disagree": 0}, "mean_difference": 0.188, "mean_absolute_difference_as_percent_of_the_mean_size": 11.2, "mean_absolute_difference_in_changes_between_members_as_percent_of_their_mean_size": 33.8}}}, {"quantity": "the polar phase's d33 with its plane clamped, in pm/V", "methods_and_checks": ["DFT, for one domain at 0 K, from structures that the learned potential PET-MAD proposed. Each functional has its own relaxations. Signs are for an axis along the polarisation, as counted from the fluorite structure. This quantity wasn't checked against measurements in HfO2 or ZrO2."], "members": [{"member": "n = 0 (Hf32O64)", "r²SCAN+rVV10": -3.42, "r²SCAN": -3.1, "PBEsol": -3.42, "LDA": -3.64, "HSE06": -3.11}, {"member": "n = 1 (Hf32O63)", "r²SCAN+rVV10": -3.88, "r²SCAN": -3.48, "PBEsol": -3.88, "LDA": -4.15, "HSE06": -3.45}, {"member": "n = 2 (Hf32O62)", "r²SCAN+rVV10": -4.4, "r²SCAN": -3.91, "PBEsol": -4.44, "LDA": -4.82, "HSE06": -3.8}, {"member": "n = 3 (Hf32O61)", "r²SCAN+rVV10": -5.06, "r²SCAN": -4.42, "PBEsol": -5.16, "LDA": -5.72, "HSE06": -4.22}, {"member": "n = 4 (Hf32O60)", "r²SCAN+rVV10": -6.01, "r²SCAN": -5.15, "PBEsol": -6.25, "LDA": -7.14, "HSE06": -4.8}], "agreement": {"margin": 0.05, "all methods": {"on_each_member's_sign": {"agree": 5, "disagree": 0}, "on_each_pair's_order": {"agree": 10, "disagree": 0}}, "r²SCAN against r²SCAN+rVV10": {"on_each_member's_sign": {"agree": 5, "disagree": 0}, "on_each_pair's_order": {"agree": 10, "disagree": 0}, "mean_difference": 0.542, "mean_absolute_difference_as_percent_of_the_mean_size": 11.9, "mean_absolute_difference_in_changes_between_members_as_percent_of_their_mean_size": 20.8}, "PBEsol against r²SCAN+rVV10": {"on_each_member's_sign": {"agree": 5, "disagree": 0}, "on_each_pair's_order": {"agree": 10, "disagree": 0}, "mean_difference": -0.076, "mean_absolute_difference_as_percent_of_the_mean_size": 1.7, "mean_absolute_difference_in_changes_between_members_as_percent_of_their_mean_size": 9.1}, "LDA against r²SCAN+rVV10": {"on_each_member's_sign": {"agree": 5, "disagree": 0}, "on_each_pair's_order": {"agree": 10, "disagree": 0}, "mean_difference": -0.54, "mean_absolute_difference_as_percent_of_the_mean_size": 11.9, "mean_absolute_difference_in_changes_between_members_as_percent_of_their_mean_size": 34.7}, "HSE06 against r²SCAN+rVV10": {"on_each_member's_sign": {"agree": 5, "disagree": 0}, "on_each_pair's_order": {"agree": 10, "disagree": 0}, "mean_difference": 0.678, "mean_absolute_difference_as_percent_of_the_mean_size": 14.9, "mean_absolute_difference_in_changes_between_members_as_percent_of_their_mean_size": 34.7}}}, {"quantity": "the tetragonal phase's mean static permittivity", "methods_and_checks": ["DFT, for one domain at 0 K, from structures that the learned potential PET-MAD proposed. Each functional has its own relaxations. Against measurements, the static permittivity of stress-free cells in r²SCAN+rVV10 had errors of −31 to +145% (8 values) in HfO2 and its alloys and −11 to +27% (6 values) in ZrO2 and its alloys."], "members": [{"member": "n = 0 (Hf32O64)", "r²SCAN+rVV10": 79.6, "r²SCAN": 122.1, "PBEsol": 85.4, "LDA": 56.2, "HSE06": 81.3}, {"member": "n = 1 (Hf32O63)", "r²SCAN+rVV10": 76.3, "r²SCAN": 111.0, "PBEsol": 85.4, "LDA": 59.7, "HSE06": 77.5}, {"member": "n = 2 (Hf32O62)", "r²SCAN+rVV10": 73.0, "r²SCAN": 95.3, "PBEsol": 80.2, "LDA": 59.1, "HSE06": 74.1}, {"member": "n = 3 (Hf32O61)", "note": "In r²SCAN the tetragonal cell has distorted with the cell's own period, and only 65% of the Hf and Zr that could have eight bonds keep them. That can halve its permittivity. The other methods are in a less distorted form. In r²SCAN+rVV10 the tetragonal cell would deform if it were wholly free, so its permittivity is only that of a held cell. The other methods weren't tested for that.", "PBEsol": 77.4, "LDA": 56.0, "HSE06": 75.1}, {"member": "n = 4 (Hf32O60)", "note": "In every method the tetragonal cell has distorted with the cell's own period, and only 50 to 69% of the Hf and Zr that could have eight bonds keep them. That can halve its permittivity. In PBEsol and LDA the tetragonal phase's gap is under 0.6 eV, where a functional's error in the gap can weigh heavily on the responses.", "r²SCAN+rVV10": 41.2, "r²SCAN": 39.7, "PBEsol": 39.6, "LDA": 40.7, "HSE06": 41.8}]}, {"quantity": "the monoclinic phase's mean static permittivity", "methods_and_checks": ["DFT, for one domain at 0 K, from structures that the learned potential PET-MAD proposed. Each functional has its own relaxations. Against measurements, the static permittivity of stress-free cells in r²SCAN+rVV10 had errors of −31 to +145% (8 values) in HfO2 and its alloys and −11 to +27% (6 values) in ZrO2 and its alloys."], "members": [{"member": "n = 0 (Hf32O64)", "r²SCAN+rVV10": 17.3, "r²SCAN": 17.6, "PBEsol": 18.2, "LDA": 17.5, "HSE06": 17.0}, {"member": "n = 1 (Hf32O63)", "r²SCAN+rVV10": 17.3, "r²SCAN": 17.7, "PBEsol": 18.3, "LDA": 17.6, "HSE06": 16.9}, {"member": "n = 2 (Hf32O62)", "r²SCAN+rVV10": 17.6, "r²SCAN": 17.9, "PBEsol": 18.6, "LDA": 17.9, "HSE06": 17.1}, {"member": "n = 3 (Hf32O61)", "r²SCAN+rVV10": 17.7, "r²SCAN": 18.0, "PBEsol": 18.7, "LDA": 18.1, "HSE06": 17.2}, {"member": "n = 4 (Hf32O60)", "r²SCAN+rVV10": 17.8, "r²SCAN": 18.0, "PBEsol": 18.9, "LDA": 18.3, "HSE06": 17.2}], "agreement": {"margin": 0.2, "all methods": {"on_each_member's_sign": {"agree": 5, "disagree": 0}, "on_each_pair's_order": {"agree": 2, "disagree": 0, "too_close_to_tell": 8}}, "r²SCAN against r²SCAN+rVV10": {"on_each_member's_sign": {"agree": 5, "disagree": 0}, "on_each_pair's_order": {"agree": 5, "disagree": 0, "too_close_to_tell": 5}, "mean_difference": 0.3, "mean_absolute_difference_as_percent_of_the_mean_size": 1.7, "mean_absolute_difference_in_changes_between_members_as_percent_of_their_mean_size": 28.6}, "PBEsol against r²SCAN+rVV10": {"on_each_member's_sign": {"agree": 5, "disagree": 0}, "on_each_pair's_order": {"agree": 6, "disagree": 0, "too_close_to_tell": 4}, "mean_difference": 1.0, "mean_absolute_difference_as_percent_of_the_mean_size": 5.7, "mean_absolute_difference_in_changes_between_members_as_percent_of_their_mean_size": 28.6}, "LDA against r²SCAN+rVV10": {"on_each_member's_sign": {"agree": 5, "disagree": 0}, "on_each_pair's_order": {"agree": 6, "disagree": 0, "too_close_to_tell": 4}, "mean_difference": 0.34, "mean_absolute_difference_as_percent_of_the_mean_size": 1.9, "mean_absolute_difference_in_changes_between_members_as_percent_of_their_mean_size": 50.0}, "HSE06 against r²SCAN+rVV10": {"on_each_member's_sign": {"agree": 5, "disagree": 0}, "on_each_pair's_order": {"agree": 2, "disagree": 0, "too_close_to_tell": 8}, "mean_difference": -0.46, "mean_absolute_difference_as_percent_of_the_mean_size": 2.6, "mean_absolute_difference_in_changes_between_members_as_percent_of_their_mean_size": 50.0}}}]}